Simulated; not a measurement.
{"formula": "VFeAl", "space_group": "I4mm", "property": "electric field gradients and quadrupole couplings", "method": {"name": "r²SCAN", "program": "dft", "known_error": "In our tests on 74 crystals, none a known magnet or with a U, 83 quadrupole couplings lay typically 10% from the measured ones, but small ones can be far off, and in four salts with nearly degenerate d orbitals Fe's Mössbauer splittings were mostly 1.6 to 3 times too large."}, "notes": ["The gradients are for atoms at rest. Vzz is the tensor's principal value of largest size. A coupling is the size of eQVzz/h, for the isotope's tabulated quadrupole moment Q (Stone, IAEA, INDC(NDS)-0833, 2021).", "The gradients are those of the magnetic state, whose order, uneven filling of the orbitals or slight distortion can give a site a gradient or an asymmetry that the structure's symmetry forbids. Where it makes a site's atoms differ, the largest is given. An NQR line leaves out the hyperfine field of that order, which would split it.", "The remaining notes are on the crystal's structure and ground state.", "r²SCAN puts the magnetic metals Cr, Fe and Co too low in energy beside many of their compounds, so one that has been made can seem unstable, most of all where that element is among its competing phases.", "r²SCAN can give a metal moments that are too large, or that the real one lacks, and can choose the wrong order."], "caution": "Some of these results are doubtful; see the notes after them.", "values": {"sites": {"V": {"Vzz_1e21_V_per_m2": 1.77, "asymmetry": 0.0, "isotope": "51V", "quadrupole_coupling_size_MHz": 2.23, "highest_NQR_line_MHz": 0.478}, "Fe": {"Vzz_1e21_V_per_m2": -0.41, "asymmetry": 0.0}, "Al": {"Vzz_1e21_V_per_m2": -0.78, "asymmetry": 0.0, "Vzz_axis": "along c (towards a neighbouring V)", "isotope": "27Al", "quadrupole_coupling_size_MHz": 2.77, "highest_NQR_line_MHz": 0.832}}}, "structure": {"cell": {"a": 2.94, "c": 8.907}, "sites": [["V", "2a", 0, 0, 0], ["Fe", "2a", 0, 0, 0.3595], ["Al", "2a", 0, 0, 0.6879]], "relaxed_in": "r²SCAN", "starting_structure": "a calculated one from the Alexandria database"}, "ground_state": {"method": "r²SCAN", "program": "dft", "energy_above_hull_meV_per_atom": 97, "magnetic_order": "ferrimagnetic", "kind_of_order_is_decided_in_this_method": false}, "notes_on_the_results": {"notes": ["By Löwdin's projections, Al's p orbital along the axis of Vzz holds 0.94 electrons, and the two across it 0.83 each on average. These counts move charge from anions to cations, so they compare only between sites with like neighbours, and to about 0.03 electron. In our tests an imbalance of under 0.2 electron followed the gradient poorly.", "At V and Fe, a coarser mesh of k-points may change the gradient by up to a quarter, or by 0.04 × 10²¹ V/m² where it is small.", "The remaining notes are on the crystal's structure and ground state.", "The magnetic order is undecided, since the lowest states are too close to rank with confidence."]}, "run_times": {"this_property": ["r²SCAN single point with electric field gradients, 2 runs (3 atoms, spin-polarised): 46 s (10,800 k-points) and 1.9 min (26,244 k-points) on 16 vCPUs (AMD EPYC).", "r²SCAN single point (3 atoms, 6,400 k-points, spin-polarised): 1.7 min on 4 vCPUs (AMD EPYC).", "Together these used 49 vCPU-minutes."]}}